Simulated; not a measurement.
{"formula": "BaPdInSn2", "space_group": "I4mm", "property": "electric field gradients and quadrupole couplings", "method": {"name": "r²SCAN", "program": "our DFT code", "known_error": "In our tests on 74 crystals, 83 quadrupole couplings of various elements lay typically 10% from the measured ones, and within 25% four times in five, though small ones can be far off."}, "notes": ["The gradients are for atoms at rest. Vzz is the tensor's principal value of largest size. A coupling is the size of eQVzz/h, for the isotope's tabulated quadrupole moment Q (Stone, IAEA, INDC(NDS)-0833, 2021).", "Spin–orbit coupling is left out, which can move the gradients at and beside In and Sn. In our tests it moved some heavy elements' by next to nothing, and Bi's in Bi₂Se₃ by over half.", "The gradient at Pd is what is left of large parts that cancel. In our repeats of gradients over 0.3 × 10²¹ V/m² that passed our other checks, our DFT code's and VASP's sizes differed by over a quarter at 3 of 36 sites of Pd and 12 of 55 of Pt."], "caution": "Some of these results are doubtful; see the notes after them.", "structure": {"cell": {"a": 4.901, "c": 11.351}, "sites": [["Ba", "2a", 0, 0, 0], ["Pd", "2a", 0, 0, 0.3531], ["In", "2a", 0, 0, 0.5892], ["Sn", "4b", 0, 0.5, 0.2527]], "relaxed_in": "r²SCAN", "starting_structure": "a calculated one from the Open Quantum Materials Database"}, "values": {"sites": {"Ba": {"Vzz_1e21_V_per_m2": 2.2, "asymmetry": 0.0, "isotope": "137Ba", "quadrupole_coupling_size_MHz": 12.5, "highest_NQR_line_MHz": 6.27}, "Pd": {"Vzz_1e21_V_per_m2": -1.04, "asymmetry": 0.0, "isotope": "105Pd", "quadrupole_coupling_size_MHz": 16.5, "highest_NQR_line_MHz": 4.96}, "In": {"Vzz_1e21_V_per_m2": -8.56, "asymmetry": 0.0, "Vzz_axis": "along c (towards a neighbouring Pd)", "isotope": "115In", "quadrupole_coupling_size_MHz": 160, "highest_NQR_line_MHz": 26.6}, "Sn": {"Vzz_1e21_V_per_m2": 16.6, "asymmetry": 0.59}}}, "ground_state": {"method": "r²SCAN", "program": "our DFT code", "energy_above_hull_meV_per_atom": 9, "magnetic_order": "none"}, "notes_on_the_results": {"notes": ["By Löwdin's projections, In's p orbital along the axis of Vzz holds 0.73 electrons, and the two across it 0.63 each on average. These counts move charge from anions to cations, so they compare only between sites with like neighbours, and to about 0.03 electron. In our tests an imbalance of under 0.2 electron followed the gradient poorly.", "At Ba, Pd and Sn, a coarser mesh of k-points may change the gradient by up to a quarter, or by 0.04 × 10²¹ V/m² where it is small."]}, "run_times": {"this_property": ["Our DFT code, r²SCAN single point with electric field gradients (5 atoms, 3,200 k-points): 21 s on 16 vCPUs (AMD EPYC).", "Our DFT code, r²SCAN single point with electric field gradients (5 atoms, 1,600 k-points): 36 s on 4 vCPUs (AMD EPYC).", "Our DFT code, r²SCAN single point (5 atoms, 600 k-points): 23 s on 4 vCPUs (AMD EPYC).", "Together these used 9.5 vCPU-minutes."]}}